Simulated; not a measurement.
{"formula": "RaPb5S6", "space_group": "C2/m", "property": "orbital make-up of the electronic states", "method": {"name": "r²SCAN+rVV10, with Löwdin's projections of the states", "program": "our DFT code", "known_error": "In our tests on 61 crystals, our DFT code and VASP agreed within 0.05 eV on a centre and 1 point on a share nine times in ten, but another choice of orbitals often changes a share by 10 to 60% of itself, and typically moves a centre by 0.1 eV, or by 0.3 for an early metal's d and 0.7 for a metal's p."}, "notes": ["Our DFT code projects the states on free atoms' orbitals, made orthogonal by Löwdin's method, and our own script averages over energy, so counts and shares are approximate.", "A shell's centre is the mean energy of the middle 80% of its filled states, over all its element's atoms, and its marks are the means around their 10% and 90% points. Its count includes its share of the bonds, so a formally empty shell has one too.", "Energies are from the valence-band top, and states are counted down to −17 eV. A shell may have gaps between its marks, so its centre is a mean and needn't be a level. Weight in a distant band can pull a mark far out, and the centre too.", "The shares of the highest filled and the lowest empty state are means over any states that are degenerate with them. Those within 0.3 eV can differ, since a flatter band nearby can outweigh that state.", "The rest of the states lies in shells that aren't named, such as most elements' outer s, or in no orbital, as between the atoms. Most metals' empty p shells aren't projected on, so their neighbours' counts and shares take in part of that weight.", "The empty d shell of Ra is projected on for the shares, and not for the counts.", "The d shell of Ra is wide enough to take in part of the neighbours' states, so its weight in the filled states can be too high.", "These states are calculated without spin–orbit coupling, which would split Pb 6p.", "The remaining notes are on the crystal's structure and ground state.", "Nearly all the compounds of Ra from which the hull is built are copies of like elements' compounds, so a missing competing phase is likelier than usual.", "Without spin–orbit coupling, the gap in r²SCAN+rVV10 of a compound of Pb, Bi or Po can be far wider than the real one, as it is in PbTe and Bi₂Te₃.", "With spin–orbit coupling a gap in r²SCAN+rVV10 is usually too narrow, so it needn't be nearer the real one than the gap without."], "values": {"filled_shells": {"Pb 6s": {"electrons_per_atom": 1.9, "centre_eV": -7.03, "lower_mark_eV": -9.3, "upper_mark_eV": -1.2}, "Pb 6p": {"electrons_per_atom": 1.5, "centre_eV": null, "lower_mark_eV": null, "upper_mark_eV": -1.5}, "S 3p": {"electrons_per_atom": 4.8, "centre_eV": -2.15, "lower_mark_eV": -4.9, "upper_mark_eV": -0.7}}, "shares_within_0.3_eV_of_the_valence_band_top_percent": {"S 3p": 67, "Pb 6s": 23, "Pb 6p": 4, "Ra 6d": 3, "the rest": 3}, "shares_within_0.3_eV_of_the_conduction_band_bottom_percent": {"Pb 6p": 73, "S 3p": 6, "Pb 6s": 1, "the rest": 20}, "shares_of_the_highest_filled_state_percent": {"S 3p": 66, "Pb 6s": 28, "Ra 6d": 4, "the rest": 3}, "shares_of_the_lowest_empty_state_percent": {"Pb 6p": 77, "the rest": 22}}, "structure": {"cell": {"a": 7.478, "b": 12.787, "c": 7.388, "beta": 109.19}, "sites": [["Ra", "2a", 0, 0, 0], ["Pb", "2d", 0, 0.5, 0.5], ["Pb", "4g", 0, 0.3372, 0], ["Pb", "4h", 0, 0.1703, 0.5], ["S", "4i", 0.2711, 0, 0.7538], ["S", "8j", 0.2369, 0.3262, 0.7387]], "relaxed_in": "r²SCAN+rVV10", "starting_structure": "a guess, made by putting other elements into another crystal's structure, with its cell estimated from like compounds, by learned potentials and a fit to DFT's volumes"}, "ground_state": {"method": "r²SCAN+rVV10", "program": "our DFT code", "energy_above_hull_meV_per_atom": 13, "magnetic_order": "none"}, "notes_on_the_results": {"notes": ["Part of Pb 6p lies far down, among the s bands, which pull its lower mark down to −12.4 eV, and can pull its centre too, which comes out at −3.97 eV, so neither is given as a value."]}, "run_times": {"this_property": ["Our DFT code, r²SCAN+rVV10 single point with density of states, 2 runs (12 atoms, 4×4×4 k-mesh, 648-point k-mesh for the density of states): 40 to 78 s each on 16 vCPUs (Intel Xeon).", "Of these, the runs added for the analysis of the shells (methods run: r²SCAN+rVV10) used 11 vCPU-minutes.", "Of these, the runs added for the analysis of the band edges (methods run: r²SCAN+rVV10) used 21 vCPU-minutes.", "A calculation may also rest on runs that weren't added for it."]}}